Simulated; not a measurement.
{"formula": "CaCrF5", "space_group": "C2/c", "property": "orbital make-up of the electronic states", "method": {"name": "r²SCAN+U (U = 1 eV on Cr), with Löwdin's projections of the states", "program": "our DFT code", "known_error": "In our tests on eleven compounds of Cr to Ni, VASP's U, which acts on other orbitals than our DFT code's, gave the d states 1 to 9 points more of the valence edge, in one made the lowest empty state another band's, and moved the d states' centre up by up to 0.4 eV and the anion's p down by up to 0.6 in the five where those were compared, while another choice of orbitals often changes a share by 10 to 60% of itself."}, "notes": ["Our DFT code projects the states on free atoms' orbitals, made orthogonal by Löwdin's method, and our own script averages over energy, so counts and shares are approximate.", "A shell's centre is the mean energy of the middle 80% of its filled states, over all its element's atoms, and its marks are the means around their 10% and 90% points. Its count includes its share of the bonds, so a formally empty shell has one too.", "What a shell has below the lowest energy that is counted, as in the 2s bands of N, O and F, is left out, so its count can be short.", "Energies are from the valence-band top, and states are counted down to −12 eV. A shell may have gaps between its marks, so its centre is a mean and needn't be a level. Weight in a distant band can pull a mark far out, and the centre too.", "The U lowers the filled states of the shell that it acts on and raises the empty ones, so these figures depend on its size.", "The shares of the highest filled and the lowest empty state are means over any states that are degenerate with them. Those within 0.3 eV can differ, since a flatter band nearby can outweigh that state.", "The rest of the states lies in shells that aren't named, such as most elements' outer s, or in no orbital, as between the atoms. Most metals' empty p shells aren't projected on, so their neighbours' counts and shares take in part of that weight.", "The empty d shell of Ca is projected on for the shares, and not for the counts.", "The d shell of Ca is wide enough to take in part of the neighbours' states, so its weight in the filled states can be too high.", "The remaining notes are on the crystal's structure and ground state.", "In our tests on five chlorides and bromides, the gap in r²SCAN with a U was up to 1.5 eV too narrow. We have tested no fluoride, whose gap may be several eV too narrow.", "r²SCAN+U can choose the wrong magnetic order, or give one to a crystal that really has none."], "values": {"filled_shells": {"Cr 3d": {"electrons_per_atom": 3.8, "centre_eV": -2.19, "lower_mark_eV": -5.3, "upper_mark_eV": -0.1}, "F 2p": {"electrons_per_atom": 5.7, "centre_eV": -3.63, "lower_mark_eV": -5.3, "upper_mark_eV": -2.3}}, "shares_within_0.3_eV_of_the_valence_band_top_percent": {"Cr 3d": 65, "F 2p": 31, "Ca 3d": 1, "the rest": 3}, "shares_within_0.3_eV_of_the_conduction_band_bottom_percent": {"Cr 3d": 80, "F 2p": 11, "Ca 3d": 1, "the rest": 9}, "shares_of_the_highest_filled_state_percent": {"Cr 3d": 64, "F 2p": 33, "the rest": 3}, "shares_of_the_lowest_empty_state_percent": {"Cr 3d": 81, "F 2p": 8, "Ca 3d": 1, "the rest": 9}}, "structure": {"cell": {"a": 8.965, "b": 6.459, "c": 7.532, "beta": 114.9}, "sites": [["Ca", "4e", 0, 0.4554, 0.25], ["Cr", "4a", 0, 0, 0], ["F", "4e", 0, 0.0758, 0.25], ["F", "8f", 0.0119, 0.2933, 0.9708], ["F", "8f", 0.23, 0.0213, 0.6185]], "relaxed_in": "r²SCAN+U (U = 1 eV on Cr)", "starting_structure": "a measured one from the Crystallography Open Database"}, "ground_state": {"method": "r²SCAN+U", "program": "our DFT code", "energy_above_hull_meV_per_atom": 7, "magnetic_order": "antiferromagnetic"}, "run_times": {"this_property": ["Our DFT code, r²SCAN+U single point with density of states, 2 runs (14 atoms, 100 k-points, 968-point k-mesh for the density of states, spin-polarised): 82 s to 1.7 min each on 16 vCPUs.", "Of these, the runs added for the analysis of the shells used 22 vCPU-minutes.", "Of these, the runs added for the analysis of the band edges used 27 vCPU-minutes."]}}